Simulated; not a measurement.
{"property": "capture of carriers at a defect's level", "host": "wurtzite AlN", "formula": "AlN", "space_group": "P6_3mc", "defect": "Sb on a site of N", "symbol": "Sb_N", "level": "(+5/+4)", "series": ["Capture at the levels of Sb_N in wurtzite AlN", "Capture at the (+5/+4) level of Sb_N in wurtzite AlN, alone and with a neighbouring defect", "Capture at the (+5/+4) level of defects on a site of N in wurtzite AlN", "Capture at the (+5/+4) level of Sb on an anion's site, in several hosts"], "method": "Every value is calculated by DFT, and not measured, in our plane-wave PAW DFT code. Each is under its method's name: the screened hybrid HSE06; DD-r²SCAN, which is r²SCAN with a share of 1/ε∞ = 0.236 of unscreened exact exchange; the middle-range hybrid HISS; or plain r²SCAN, whose gap is too narrow. The cell has 160 sites, on r²SCAN's lattice, with one mean-value k-point and smooth cutoffs centred on 480 eV (HSE06 and HISS) and 510 eV (DD-r²SCAN and r²SCAN). Each charge's start came from a search of many sites, shapes and spins in r²SCAN and HSE06. HSE06 relaxed those starts. To find two states that a downhill path joins, one charge's structure is then given the other charge and relaxed. Each method relaxed both states at those spins, and followed each along the line through the minima, with closed shells kept unpolarised. Lower electronic states were searched for at both minima's structures, and not at the other points. The points take a looser SCF tolerance than the default, which moved a test's energy by under 0.2 meV. Where the carrier leaves its orbital on the defect, the difference of the two curves is extended as a straight line. Levels have Kumagai and Oba's correction (Phys. Rev. B 89, 195205), and count from that method's own band edges. The ions beyond the cell are added, as a second vibration that a point charge displaces, to the relaxation energies, Huang–Rhys factors, light, barriers and cross-sections. Cross-sections follow Alkauskas, Yan and Van de Walle (Phys. Rev. B 90, 075202), on each method's anharmonic curves. All take HSE06's electron–phonon coupling with the bands within 26 meV of the edge, uncorrected for the cell's charge, and a point charge's Sommerfeld factor at HSE06's harmonic mean mass. That analysis is by our own code. There is no spin–orbit coupling, dispersion term, vibrational entropy or narrowing of the gap by vibrations.", "lab_check": {"result": "This kind missed most of the marks that were set before it was compared with measurements. Only its levels passed. The figures are HSE06's, mostly for Si, Ge and GaN, and no gate oxide or silicon nitride was checked.", "levels": "Passed in HSE06 and DD-r²SCAN, and missed in the other two. 55 of 57 were found, and missed by 0.13 eV on average (10% of the gap), and by up to 0.67. DD-r²SCAN's missed by 0.13, HISS's by 0.18 and r²SCAN's by 0.28. Differences within a host missed by 0.14 eV, which is 90% of their mean size, though those over 0.2 eV had the right sign in 93% of pairs. The only three in oxides (Ga₂O₃ and ZnO) were all about 0.4 eV too shallow (34 to 71% of their depth). HSE06's gaps of GaN and AlN are 8% too narrow, and the other hybrids' 5 to 16% too wide. Oxides' gaps may be further off.", "relaxation_energies": "Missed. 20 were too large by 0.17 eV on average (53% of the measured mean), as an offset and not a factor, and the other hybrids' were larger still. In GaN about 0.07 eV of that comes from how the measured ones are defined. Changes within a host were good to 28%, and those over 0.1 eV had the right sign in 96% of pairs. Ten phonon energies were 37% too low, largely as they leave out the ions beyond the cell.", "light": "Missed. All 16 energies were too low, by 0.45 eV on average (17%; DD-r²SCAN's missed by 12% and HISS's by 11%) and by up to 1.3 in ZnO, though changes over 0.2 eV within a host all had the right sign. Ten widths in GaN were within 11% on average, but their order was unreliable.", "cross_sections": "Missed badly. 30 of 44 got a value. The 16 that release under three times their relaxation energy were off by a median factor of 10, and by up to 10⁵. The other 14 were off by a median factor of about 6,000, and by up to 10¹⁰ or more, nearly all too low, as were all 7 at attractive centres.", "barriers": "Missed. The cross-sections' own had a value for only 11, which missed by 0.02 eV on average, or as much as their size. Of the 16 classical barriers on the curves, 8 were under 0.1 eV, and the rest were 0.12 to 2.3 eV. So a high barrier or a small cross-section here doesn't show that the real capture is slow."}, "known_error": "A random sample, of 69 levels of 25 defects, was repeated in HSE06 in a cell about twice as large, at one k-point. In gaps over 2 eV the levels moved by 0.3% of the gap on average, the relaxation energies by 1.5% of their mean and the barriers by 5% of theirs. In narrower gaps those were 1.3%, 7% and 27%, the last mostly in a few cases. Cross-sections typically moved under twofold, but at worst by over 10⁵ (in Ge). By the later, fuller set of those repeats, about one in nine distances between the minima, and one in seven Huang–Rhys factors, moved by 10% or more. Searching 26 crossings in all coordinates changed their barriers by about 20% of their mean, and lowered 5 by over 0.1 eV. In a small cell, VASP's HSE06 repeated 172 sums of the two relaxation energies to 0.3% of their mean in the wider gaps, and to 0.5% in the narrower. In one more it ended in another electronic state, and was 55% higher. A barrier that rests on an extended curve is rough. Searching 47 defects again, with three times the random moves, found a state that was over 0.1 eV lower at 5 of their 154 stable charges (3%), all in oxides.", "definitions": "Q is the mass-weighted distance along the straight line from the higher charge's minimum (x = 0) to the lower's (x = 1). A charge's relaxation energy is its energy at the other's structure above its own minimum. Its phonon energy is from the cell's curvature along Q about that minimum, and its Huang–Rhys factor counts the phonons in its relaxation. A barrier on the curves is the least classical energy at which the two states meet, with the carrier at its band's edge. Tunnelling or a crossing off the line can make a real activation energy far lower, and a repulsive centre's field adds to it. Marcus's is (released − λ)²/4λ, for the mean relaxation energy λ, where the two are within twofold. A capture is inverted if it releases more than the final charge's relaxation energy. Light's energies are vertical ones, between the level and that band's edge. They're given where they lie in the gap and both charges keep the carrier on the defect, and don't show that it glows. A width is at half height, for a Gaussian. It takes one vibration along the line for all those in the cell, and so is narrower than they would give wherever soft and stiff ones both take part. A cross-section is for direct capture by many phonons alone, into one final structure, and is the coefficient over √(3kT/m), with the density-of-states mass. It leaves out capture through excited or hydrogen-like states, other vibrations, Auger capture and light, so a real one can be far larger. The carrier is taken to be in its band, though many oxides trap holes by themselves. A host's atom between the sites, with an empty site beside it, has sometimes just swung aside by about 1 Å, with its bonds whole. A small v is a vacancy.", "notes_with_values_in_HSE06_unless_they_name_another_method": ["Some of these results are doubtful; see the notes after them."], "band_gap_eV": {"HSE06": 5.59, "DD-r²SCAN": 6.65, "HISS": 6.62, "r²SCAN": 4.91}, "level_above_valence_band_eV": {"HSE06": 0.87, "DD-r²SCAN": 1.27, "HISS": 1.19, "r²SCAN": 0.29}, "distance_between_the_minima_u½Å": {"HSE06": 6.58, "DD-r²SCAN": 7.49, "HISS": 7.41, "r²SCAN": 7.65}, "longest_move_of_an_atom_Å": {"HSE06": 0.59, "DD-r²SCAN": 0.71, "HISS": 0.7, "r²SCAN": 0.72}, "part_of_each_relaxation_energy_from_ions_beyond_the_cell_eV": 0.2, "states": [{"charge": 5, "net_spin_μB": 1, "structure_in_HSE06": "One Al lies between the sites, with 5 N at 1.84 to 2.08 Å and 4 Al at 2.37 to 2.54 Å. One Sb lies between the sites, with 4 N at 2.13 to 2.74 Å and 1 Al at 2.67 Å. A 4-fold site of N is empty, 3.56 Å from the Al and 1.06 Å from the Sb. A 4-fold site of Al is empty, 1.69 Å from the Al and 1.00 Å from the Sb. The two empty sites are 1.89 Å apart. Those two atoms are 2.67 Å apart. Of the host's other atoms, these have drawn together: Al–N from 3.08 to 2.24 Å, Al–Al from 3.07 to 2.56 Å, Al–Al from 3.07 to 2.56 Å and N–Al from 3.08 to 2.02 Å. Of the host's other atoms, these have drawn apart: Al–N from 1.90 to 2.91 Å.", "relaxation_energy_eV": {"HSE06": 1.18, "DD-r²SCAN": 1.29, "HISS": 1.32, "r²SCAN": 1.16}, "phonon_energy_meV": {"HSE06": 22, "DD-r²SCAN": 22, "HISS": 23, "r²SCAN": 21}, "Huang_Rhys_factor": {"HSE06": 47.0, "DD-r²SCAN": 50.0, "HISS": 51.0, "r²SCAN": 47.0}}, {"charge": 4, "net_spin_μB": 0, "structure_in_HSE06": "One Al lies between the sites, with 3 N at 1.80 to 1.92 Å, 3 Al at 2.49 to 2.60 Å and 1 Sb at 2.57 Å. One Sb lies 0.77 Å from a 4-fold site of N, with 2 N at 2.12 to 2.29 Å and 3 Al at 2.56 to 2.70 Å. One Al lies between the sites, with 4 N at 1.84 to 1.95 Å and 2 Al at 2.53 Å. A 4-fold site of Al is empty, 4.09 Å from the Al, 1.72 Å from the Sb and 1.02 Å from the Al. A 4-fold site of Al is empty, 1.12 Å from the Al, 1.46 Å from the Sb and 3.96 Å from the Al. The two empty sites are 3.07 Å apart. Of the host's other atoms, these have drawn together: Al–N from 3.08 to 2.22 Å. Of the host's other atoms, these have drawn apart: Al–N from 1.90 to 2.87 Å.", "relaxation_energy_eV": {"HSE06": 1.15, "DD-r²SCAN": 1.27, "HISS": 1.35, "r²SCAN": 1.14}, "phonon_energy_meV": {"HSE06": 16, "DD-r²SCAN": 17, "HISS": 17, "r²SCAN": 15}, "Huang_Rhys_factor": {"HSE06": 61.0, "DD-r²SCAN": 66.0, "HISS": 69.0, "r²SCAN": 63.0}}], "electron_capture": {"reaction": "Sb_N(+5) + e⁻ → Sb_N(+4)", "centre": "attractive", "energy_released_eV": {"HSE06": 4.72, "DD-r²SCAN": 5.37, "HISS": 5.43, "r²SCAN": 4.61}, "barrier_on_the_curves_eV": {"HSE06": "over 2.5", "DD-r²SCAN": "over 2.5", "HISS": "over 2.5", "r²SCAN": "over 2.5"}, "Marcus's_barrier_eV": {"HSE06": "over 2.5", "DD-r²SCAN": "over 2.5", "HISS": "over 2.5", "r²SCAN": "over 2.5"}, "emitted_light_eV": {"HSE06": 3.57, "DD-r²SCAN": 4.1, "HISS": 4.08, "r²SCAN": 3.47}, "its_width_at_0_K_eV": {"HSE06": 0.41, "DD-r²SCAN": 0.41, "HISS": 0.41, "r²SCAN": 0.41}, "doubts_on_the_cross_section": "In HSE06 the capture releases over three times its relaxation energy, where one vibration gives far too little, and other routes usually take over. An attractive centre often captures much faster through its hydrogen-like states.", "direct_multiphonon_cross_section_at_300_K_cm²": {"HSE06": "under 1e-24", "DD-r²SCAN": "under 1e-24", "HISS": "under 1e-24", "r²SCAN": "under 1e-24"}, "in_HSE06": {"coupling_eV_per_u½Å": 0.004, "coupling_taken_at": "Sb_N(+4)", "Sommerfeld_factor_at_300_K": 54.0}}, "hole_capture": {"reaction": "Sb_N(+4) + h⁺ → Sb_N(+5)", "centre": "repulsive", "energy_released_eV": {"HSE06": 0.87, "DD-r²SCAN": 1.27, "HISS": 1.19, "r²SCAN": 0.29}, "barrier_on_the_curves_eV": {"HSE06": 0.03, "DD-r²SCAN": 0.0, "HISS": 0.01}, "Marcus's_barrier_eV": {"HSE06": 0.02, "DD-r²SCAN": 0.0, "HISS": 0.0, "r²SCAN": 0.16}, "absorbed_light_that_frees_the_carrier_eV": {"HSE06": 2.02, "DD-r²SCAN": 2.55, "HISS": 2.54, "r²SCAN": 1.43}, "doubts_on_the_cross_section": "A point charge overstates the repulsion of so heavy or weakly screened a carrier.", "direct_multiphonon_cross_section_at_300_K_cm²": {"HSE06": "under 1e-24", "DD-r²SCAN": "under 1e-24", "HISS": "under 1e-24", "r²SCAN": "under 1e-24"}, "in_HSE06": {"coupling_eV_per_u½Å": 0.0002, "coupling_taken_at": "Sb_N(+5)", "Sommerfeld_factor_at_300_K": 3.8e-10}}, "agreement_between_methods": {"the_level_lies": {"in the gap's lower half": "HSE06, DD-r²SCAN, HISS and r²SCAN"}, "the_lower_barrier_on_the_curves_is": {"the hole's": "HSE06, DD-r²SCAN, HISS and r²SCAN"}, "the_electron's_capture_is": {"inverted": "HSE06, DD-r²SCAN, HISS and r²SCAN"}, "the_hole's_capture_is": {"not inverted": "HSE06, DD-r²SCAN, HISS and r²SCAN"}, "range_of_λ_among_the_hybrids_as_percent_of_its_mean": 14}, "atoms_in_HSE06": {"orbital_that_takes_the_carrier": "By Löwdin's projections at x = 0.4 and one k-point, which can make like atoms differ, it has 45% on Sb1 (mostly p), 9% on N2 (mostly p), 8% on Al2 (mostly p), 6% on Al3 (mostly p) and 6% on N7 (mostly p), and 2% on the half of the atoms that is furthest from the defect.", "bonds_and_near_distances_that_change_most_Å_from_+5_to_+4": ["N2–Sb1 2.247 → 2.916", "Al1–N4 2.067 → 2.729", "Al1–N5 2.075 → 2.526", "Al2–Sb1 2.808 → 2.563", "N2–Al1 2.067 → 1.839", "Al4–Al1 2.372 → 2.595"], "columns": "atom | place at x = 0, in Å from the defect's middle | move to x = 1, in Å | moments at x = 0 and 1, in μB | Bader charges likewise", "nearest_atoms": ["Sb1 | 0.41 -0.24 -0.57 | 0.42 -0.01 -0.22 | 0.39 0.00 | 0.87 0.17", "Al1 | -1.51 0.87 0.92 | 0.33 -0.40 -0.29 | 0.01 0.00 | 2.49 2.45", "N1 | -0.30 1.88 -0.41 | 0.10 -0.13 0.00 | 0.06 0.00 | -2.28 -2.26", "N2 | -1.79 -0.68 -0.41 | -0.24 -0.08 -0.03 | 0.07 0.00 | -2.28 -2.46", "N3 | -0.26 0.15 2.06 | -0.05 -0.01 0.10 | 0.00 0.00 | -2.41 -2.46", "N4 | -1.74 2.68 1.90 | -0.03 0.10 0.09 | 0.00 0.00 | -2.51 -2.48", "N5 | -3.19 0.16 1.90 | -0.10 -0.02 0.08 | 0.00 0.00 | -2.51 -2.48", "N6 | -0.14 0.08 -2.59 | 0.00 -0.03 -0.05 | 0.00 0.00 | -2.20 -2.15", "Al2 | 3.06 0.31 0.20 | 0.06 0.05 -0.01 | 0.09 0.00 | 2.40 2.42", "Al3 | 1.27 -2.83 0.20 | -0.06 0.03 0.02 | 0.08 0.00 | 2.41 2.41", "Al4 | -1.84 3.02 -0.02 | -0.03 -0.10 0.14 | 0.01 0.00 | 2.48 2.47", "Al5 | -3.54 0.08 -0.02 | -0.04 0.02 0.11 | 0.01 0.00 | 2.48 2.48", "N7 | 2.89 2.00 -0.49 | 0.05 0.07 0.01 | 0.06 0.00 | -2.47 -2.48"]}, "curves_in_HSE06": {"columns": "x | Q in u½Å | the cell's energy in eV above its own minimum, of Sb_N(+5) | of Sb_N(+4). Brackets mark a point that the curve leaves out, as one charge's electrons are changing their state there or before it, and a dash one that wasn't obtained.", "points": ["-0.68 | -4.49 | 2.671 | 4.808", "-0.55 | -3.63 | 1.459 | 3.386", "-0.40 | -2.65 | 0.635 | 2.316", "-0.29 | -1.94 | 0.294 | 1.788", "0.00 | 0.00 | 0.000 | 0.950", "0.20 | 1.32 | 0.073 | 0.620", "0.40 | 2.63 | 0.236 | 0.370", "0.60 | 3.95 | 0.447 | 0.177", "0.80 | 5.26 | 0.692 | 0.048", "1.00 | 6.58 | 0.976 | 0.000", "1.35 | 8.87 | 1.616 | 0.182", "1.62 | 10.65 | 2.319 | 0.635", "1.88 | 12.40 | 3.280 | 1.426", "2.15 | 14.17 | 4.578 | 2.617"]}, "host_crystal": {"primitive_cell_Å": ["3.1071 0.0000 0.0000", "-1.5536 2.6908 0.0000", "0.0000 0.0000 4.9789"], "supercell_matrix": [[-4, 0, 0], [1, -2, 2], [2, 5, 0]], "nearest_image_Å": 12.4, "means_over_directions_in_r²SCAN": {"optical_permittivity": 4.24, "static_permittivity": 8.23, "mean_longitudinal_optical_phonon_meV": 113}, "masses_of_one_band_and_valley_in_HSE06": {"electron": {"density_of_states": 0.3, "harmonic_mean": 0.3}, "hole": {"density_of_states": 1.6, "harmonic_mean": 0.64}}}, "notes_on_the_results": {"notes_with_values_in_HSE06_unless_they_name_another_method": ["Sb_N(+5) is never the lowest charge (a negative U), by at least 0.12 eV: +6 and +3 are equal at 0.71 eV from the valence band's edge.", "This Sb_N(+4) lies 0.04 eV above the lowest that was found at that charge. The level between the two charges' lowest states is at 0.83 eV from the valence band's edge.", "Sb_N(+4) is never the lowest charge (a negative U), by at least 0.24 eV: +6 and +3 are equal at 0.71 eV from the valence band's edge.", "In the search for starts Sb_N(+4) had another spin within 0.1 eV, so its spin is undecided.", "In r²SCAN the search's lowest Sb_N(+4) had a net spin of 2 μB, but that method's values here are at HSE06's spin.", "In HSE06, DD-r²SCAN, HISS and r²SCAN the charge correction of Sb_N(+5) is large or fits poorly, so the level is less sure.", "In HSE06, DD-r²SCAN, HISS and r²SCAN the charge correction of Sb_N(+4) is large or fits poorly, so the level is less sure.", "In DD-r²SCAN, HISS and r²SCAN an atom moves by over 0.6 Å, so one straight vibration describes the change only roughly."]}, "run_times": ["HSE06 relaxation and search for lower electronic states in our DFT code, 3 runs (160 atoms): 16 to 29 s each on one H100.", "HSE06 in our DFT code: both charges' relaxations, the points of both curves, and the searches for lower electronic states (160 atoms): 115 s on one H100.", "HSE06 relaxation of the perfect supercell, and band edges in the primitive cell, in our DFT code (160 atoms): 16 s on one H200.", "HSE06 electron–phonon couplings with the band edges in our DFT code (160 atoms): 82 s on one H100.", "DD-r²SCAN in our DFT code: both charges' relaxations, the points of both curves, and the searches for lower electronic states (160 atoms): 173 s on one H100.", "DD-r²SCAN relaxation of the perfect supercell, and band edges in the primitive cell, in our DFT code (160 atoms): 17 s on one H200.", "HISS in our DFT code: both charges' relaxations, the points of both curves, and the searches for lower electronic states (160 atoms): 258 s on one H100.", "HISS relaxation of the perfect supercell, and band edges in the primitive cell, in our DFT code (160 atoms): 34 s on one H200.", "r²SCAN in our DFT code: both charges' relaxations, the points of both curves, and the searches for lower electronic states (160 atoms): 640 s on 32 vCPUs (AMD EPYC 9755).", "r²SCAN relaxation of the perfect supercell, and band edges in the primitive cell, in our DFT code (160 atoms): 12 s on one H200."]}